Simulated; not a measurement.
{"formula": "Cu", "space_group": "Fm-3m", "property": "the thermal expansion, the Grüneisen parameter, and the volume and bulk modulus when warm", "method": {"name": "quasi-harmonic phonons, starting from the crystal as relaxed in r²SCAN", "program": "The DFT code; the learned potential PET-OMAD; the learned potential PET-MAD; the learned potential PET-OMat", "settings": {"functional": "r2SCAN", "axes": false}, "run_in": "r²SCAN", "by_quantity": ["bulk modulus: r²SCAN, Reuss's bound at 300 K", "Grüneisen parameter, linear thermal expansion: r²SCAN, quasi-harmonic to first order, at 300 K", "heat capacity: r²SCAN, quasi-harmonic to first order, at constant pressure, with the electrons' part, if any, at 300 K", "mean linear thermal expansion: r²SCAN, quasi-harmonic to first order"], "in_general": "Phonons at a few wavevectors are calculated with the crystal pulled and pushed, after relaxing it in the chosen functional. Grüneisen's relation gives the expansion, at the volume of 0 K. Further anharmonicity and magnetic disorder are left out. For 50 simple crystals at 300 K, PBEsol and r²SCAN were typically 5–10% off measurement, and one time in ten a quarter off (Adachi, 2009; Corruccini and Gniewek, 1961; others). The DFT code gives the forces and stresses. Our own scripts take the compliance and the phonons by finite differences, and sum over the modes. Learned potentials, on structures that they relaxed, usually guide the choice of wavevectors and swelling.", "caveats": ["Learned potentials only chose its wavevectors and screened its stability.", "Here the full approximation takes each frequency as a straight line in the strain. In our test on seven cubic crystals, a fifth to a third of its rise over the first-order value came from that simplification.", "This first-order formula was chosen here over the full quasi-harmonic one because it matched measured expansions better, and this crystal may have been among those compared."]}, "caution": "Some of these results are doubtful; see the notes after them.", "values": {"mean_linear_thermal_expansion_at_300_K_by_r²SCAN_in_10⁻⁶/K": 14.7, "mean_linear_thermal_expansion_from_300_to_1000_K_by_r²SCAN_in_10⁻⁶/K": 15.4, "mean_Grüneisen_parameter_at_300_K_by_r²SCAN": 2.05, "thermal_pressure_coefficient_at_300_K_by_r²SCAN_in_MPa/K": 7.02, "Reuss_bulk_modulus_at_300_K_by_r²SCAN_in_GPa": "152.5 (and 162.9 at 0 K without vibrations)", "heat_capacity_at_constant_pressure_at_300_K_by_r²SCAN_in_J/(K·mol_of_atoms)": 24.4, "volume_at_300_K_with_vibrations_by_r²SCAN_in_Å³_per_atom": "11.61 (and 11.44 without them)", "mean_linear_thermal_expansion_at_300_K_in_the_full_quasi-harmonic_approximation_by_r²SCAN_in_10⁻⁶/K": 16.1, "share_of_the_positive_part_of_the_expansion_at_300_K_that_modes_with_a_negative_Grüneisen_parameter_cancel_by_r²SCAN_in_%": 0}, "structure": {"cell": {"a": 3.577}, "sites": [["Cu", "4a", 0, 0, 0]], "relaxed_in": "r²SCAN", "starting_structure": "a measured one from the Crystallography Open Database"}, "notes_on_the_results": {"notes": ["Thermal expansion, quasi-harmonic to first order, in the DFT code with r²SCAN. The phonons are frozen waves at 6 special wavevectors, in supercells of up to 6 atoms, with the crystal pulled and pushed by up to 0.8%. The wavevectors were chosen by the learned potentials PET-OMAD and PET-MAD, which give 16.3 and 20.0 × 10⁻⁶/K for the mean coefficient, on structures that the potentials relaxed and DFT didn't. In our tests such a set typically missed a denser one's mean coefficient by 1%, and one time in ten by 4%.", "At 300 K the mean linear coefficient is 14.7 × 10⁻⁶/K. The mean coefficient is 9.4 at 100 K, 13.6 at 200 K, 15.1 at 400 K, 15.4 at 500 K, 15.6 at 700 K and 15.7 at 1000 K, and averages 15.4 from 300 to 1000 K. By 1300 K its mean length has changed by over 1.7%, beyond which this first-order theory isn't trusted. At face value, and if the crystal stays solid, it gives 15.8 at 1300 K. The modes and the stiffness are kept as at 0 K, so a real crystal's coefficient usually rises further when hot.", "At 300 K the coefficient is the mean Grüneisen parameter, 2.05, times the heat capacity, 3.42 J/(K cm³), over three times the bulk modulus, 158.8 GPa by Reuss's bound, all at the volume that zero-point motion gives at 0 K. The first two multiply to the thermal pressure coefficient, by which the pressure rises at fixed volume: 7.02 MPa/K. The full quasi-harmonic approximation, which lets the crystal soften as it swells, gives 16.1 × 10⁻⁶/K, which is no surer. Here the full approximation takes each frequency as a straight line in the strain. In our test on seven cubic crystals, a fifth to a third of its rise over the first-order value came from that simplification.", "The lowest third of the modes, at 115 cm⁻¹ on average, have a Grüneisen parameter of 1.81, and add 4.4 × 10⁻⁶/K to the mean coefficient. For the middle third (171 cm⁻¹) those are 2.07 and 4.9, and for the highest (226 cm⁻¹) 2.32 and 5.3. In our test, a finer set of wavevectors typically moved such a parameter by under 0.1, but by up to 0.4, and a frequency by up to 6%. No mode at these wavevectors has a negative Grüneisen parameter.", "Zero-point motion changes the static crystal's volume by +0.59%, and warming to 300 K by a further +0.91%, which makes 11.61 Å³ per atom. That takes the bulk modulus from the static crystal's 162.9 GPa to 152.5. The heat capacity at 300 K is 23.7 J/(K·mol of atoms) at constant volume, and 24.4 at constant pressure. Of each, 0.2 is the electrons'.", "The calculated modes' frequencies follow, in cm⁻¹ at the volume of 0 K, with each one's Grüneisen parameter under an even pressure in brackets. At q = (1/6, 1/6, 1/6), which stands for 7.4% of the zone: 2 × 59 (1.67), 138 (2.20). At L, which stands for 3.7% of the zone: 2 × 117 (1.62), 255 (2.39). At q = (1/2, 1/6, 1/6), which stands for 22.2% of the zone: 124 (1.92), 125 (1.87), 207 (2.26). At q = (1/2, 1/2, 1/6), which stands for 22.2% of the zone: 119 (1.66), 159 (2.10), 235 (2.35). At q = (5/6, 1/6, 1/6), which stands for 22.2% of the zone: 165 (1.89), 182 (2.18), 239 (2.34). At q = (5/6, 1/2, 1/6), which stands for 22.2% of the zone: 158 (1.99), 196 (2.27), 230 (2.34). Here q is in the reciprocal axes of the conventional cell.", "In DFT the crystal is stable at the wavevectors that were calculated, near the volume that zero-point motion gives it, and hasn't been tested elsewhere. The electrons are smeared by 0.25 eV, which can hide an instability that comes from states near the Fermi level. The crystal is stable throughout the zone in the learned potentials PET-OMAD, PET-MAD and PET-OMat, on structures that the potentials relaxed and DFT didn't. Left out are defects, melting and other changes of phase, and any anharmonicity beyond the modes' shift with strain. In our test the first-order coefficient in plain r²SCAN was 15% too low for Ti, and 11% for Cu."], "on_the_method": {"caveats": ["The crystal is stable throughout the zone in the learned potentials PET-OMAD, PET-MAD and PET-OMat, on structures that the potentials relaxed and DFT didn't. Left out are defects, melting and other changes of phase, and any anharmonicity beyond the modes' shift with strain. In our test the first-order coefficient in plain r²SCAN was 15% too low for Ti, and 11% for Cu.", "The wavevectors were chosen by the learned potentials PET-OMAD and PET-MAD, which give 16.3 and 20.0 × 10⁻⁶/K for the mean coefficient, on structures that the potentials relaxed and DFT didn't. In our tests such a set typically missed a denser one's mean coefficient by 1%, and one time in ten by 4%.", "For the middle third (171 cm⁻¹) those are 2.07 and 4.9, and for the highest (226 cm⁻¹) 2.32 and 5.3. In our test, a finer set of wavevectors typically moved such a parameter by under 0.1, but by up to 0.4, and a frequency by up to 6%."]}}, "run_times": {"this_calculation": ["The learned potential PET-OMAD, relaxation, and quasi-harmonic phonons in supercells (1-atom unit cell): 25 s on 4 vCPUs (AMD EPYC).", "The learned potential PET-MAD, relaxation, and quasi-harmonic phonons in supercells (1-atom unit cell): 37 s on 4 vCPUs (AMD EPYC).", "The learned potential PET-OMat, relaxation, and quasi-harmonic phonons in supercells (1-atom unit cell): 23 s on 4 vCPUs (AMD EPYC).", "r²SCAN single point, 18 runs: from 2 s (1 atom, 27×27×27 k-mesh) to 42 s (6 atoms, 468 k-points) on 4 vCPUs (AMD EPYC), summing to 5.6 min.", "Together these used 28 vCPU-minutes."]}}